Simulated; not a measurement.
{"formula": "BaCo2Ge2", "space_group": "I4/mmm", "property": "shifts of the vibrations at Γ with pressure", "method": {"name": "harmonic modes at Γ, from force constants by displacements in r²SCAN, in cells with 2% less and more volume, with the shape and atoms relaxed, in the same magnetic order", "program": "The DFT code, with our own scripts for the modes and their slopes", "known_error": "In our only test on a metal, Sb, the slope was nearly twice the measured one, while in 14 insulators without moments, half of 62 measured slopes, all under 10 cm⁻¹ per GPa, were met within 0.4."}, "notes": ["A Grüneisen parameter is −d ln ν/d ln V, and a slope is that times the frequency over the bulk modulus, both at zero pressure and 0 K.", "In our tests, two codes' Grüneisen parameters differed by up to 0.15 for lines above 170 cm⁻¹, and mostly by up to 0.4 for those from 90 to 150, and none under 90 was compared. For a line near 90 cm⁻¹ that pressure softens fast, they were −5.9 and −4.4.", "In our tests on 20 non-magnetic metals in r²SCAN, 1.5 times the k-points along each axis changed the highest line's Grüneisen parameter by 3% or less in 18, and by 10 and 14% in the other two.", "The magnetic order lowers the symmetry, and so splits some lines. Their means are given.", "The k-points can move a metal's low modes far: in our tests a denser mesh raised one by half in one metal, and made a large imaginary one real in another.", "The remaining notes are on the crystal's structure and ground state.", "r²SCAN puts the magnetic metals Cr, Fe and Co too low in energy beside many of their compounds, so one that has been made can seem unstable, most of all where that element is among its competing phases.", "r²SCAN can give a metal moments that are too large, or that the real one lacks, and can choose the wrong order."], "caution": "Some of these results are doubtful; see the notes after them.", "values": {"highest_mode_slope_cm-1_per_GPa": 5.3, "highest_mode_gruneisen_parameter": 1.1, "least_gruneisen_parameter_of_modes_from_50_cm-1": 0.84, "modes": [{"frequency_cm-1": 99, "symmetry": "Eu", "allowed_in": "infrared", "gruneisen_parameter": 2.4, "slope_cm-1_per_GPa": 4.2, "kinetic_energy_and_motion": "Ba 66%, Co 18%, Ge 16%"}, {"frequency_cm-1": 107, "symmetry": "A2u", "allowed_in": "infrared", "gruneisen_parameter": 2.6, "slope_cm-1_per_GPa": 4.9, "kinetic_energy_and_motion": "Ba 65%, Ge 23%"}, {"frequency_cm-1": 114, "symmetry": "Eg", "allowed_in": "Raman", "gruneisen_parameter": 1.5, "slope_cm-1_per_GPa": 3.1, "kinetic_energy_and_motion": "Ge 56%, Co 44%"}, {"frequency_cm-1": 183, "symmetry": "A1g", "allowed_in": "Raman", "gruneisen_parameter": 0.88, "slope_cm-1_per_GPa": 2.9, "kinetic_energy_and_motion": "Ge 100%"}, {"frequency_cm-1": 192, "symmetry": "B1g", "allowed_in": "Raman", "gruneisen_parameter": 1.22, "slope_cm-1_per_GPa": 4.2, "kinetic_energy_and_motion": "Co 100%"}, {"frequency_cm-1": 229, "symmetry": "A2u", "allowed_in": "infrared", "gruneisen_parameter": 1.18, "slope_cm-1_per_GPa": 4.8, "kinetic_energy_and_motion": "Co 59%, Ge 41%; stretches Co–Ge"}, {"frequency_cm-1": 270, "symmetry": "Eu", "allowed_in": "infrared", "gruneisen_parameter": 0.84, "slope_cm-1_per_GPa": 4.0, "kinetic_energy_and_motion": "Co 52%, Ge 48%; stretches Co–Ge"}, {"frequency_cm-1": 272, "symmetry": "Eg", "allowed_in": "Raman", "gruneisen_parameter": 1.1, "slope_cm-1_per_GPa": 5.3, "kinetic_energy_and_motion": "Co 56%, Ge 44%; stretches Co–Ge"}], "bulk_modulus_GPa": 57, "percent_change_of_axes_for_1_percent_of_volume": {"a": 0.27, "c": 0.45}}, "structure": {"cell": {"a": 4.107, "c": 11.963}, "sites": [["Ba", "2a", 0, 0, 0], ["Co", "4d", 0, 0.5, 0.25], ["Ge", "4e", 0, 0, 0.3439]], "relaxed_in": "r²SCAN", "starting_structure": "a calculated one from the Materials Project"}, "ground_state": {"method": "r²SCAN", "program": "dft", "energy_above_hull_meV_per_atom": 53, "magnetic_order": "antiferromagnetic"}, "notes_on_the_results": {"notes": ["If it's really a metal, free electrons largely hide the infrared lines.", "A separate calculation of its harmonic spectrum, by frozen waves, found no imaginary mode at its own wavevectors.", "The remaining notes are on the crystal's structure and ground state.", "In its magnetic order, a distortion strains the crystal by up to 0.6%, which is averaged out in the structure that is given."]}, "run_times": {"this_property": ["r²SCAN relaxation in a fixed cell, 6 runs (10 atoms, 560 k-points, spin-polarised): from 22 s (1 step) to 38 s (3 steps) on 16 vCPUs (AMD EPYC), summing to 2.9 min.", "r²SCAN finite-difference Γ-point phonons with their ground state, 3 runs (10 atoms, 560 k-points, spin-polarised): 11 to 22 min each on 16 vCPUs, summing to 52 min.", "Together these used 15 vCPU-hours."]}}